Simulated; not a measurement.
{"formula": "BaMg2Bi2", "space_group": "P-3m1", "property": "point defect", "of": {"defect": "interstitial Bi"}, "method": {"name": "HSE06 supercell at one k-point, with the atoms held where r²SCAN+rVV10 left them after a search in PBEsol, and corrected for its size", "program": "VASP 6.6.1, with our DFT code for the band gap and the permittivities, and pydefect 0.10.1 for the correction", "known_error": "This sort of defect wasn't checked systematically, but donors' levels deeper than 0.1 eV were 0.3 eV from measured ones on average, and anion vacancies' 0.5 eV."}, "notes": ["Charges from +3 to −3 were calculated, in a supercell of 50 atoms whose images lie 11.8 Å apart. There, at one mean-value k-point, away from Γ, VASP relaxed 26 defect structures with PBEsol, and then, with r²SCAN+rVV10, the best at each charge that the defect held. A relaxation stops, often at its first step in the second functional, once it is predicted to gain under 4 meV more in the first or 8 meV in the second, and that gain is counted. One that runs out of steps may have up to 50 meV left. The size correction (after Kumagai and Oba) uses a static permittivity of 15.5 to 17.2 by axis.", "Each charge's spin was chosen in PBEsol, at a k-point that splits degenerate levels, so a higher one may be the true one. Only its likeliest places were calculated, so a lower one may have been missed. Only the nearest neighbours are listed, so longer bonds may be left out.", "The remaining notes are on the crystal's structure and ground state.", "The ground state's two gaps alone don't show whether spin–orbit coupling has inverted the bands.", "Without spin–orbit coupling, the gap in r²SCAN+rVV10 of a compound of Pb, Bi or Po can be far wider than the real one, as it is in PbTe and Bi₂Te₃.", "With spin–orbit coupling a gap in r²SCAN+rVV10 is usually too narrow, unless the bands are inverted, so it needn't be nearer the real one than the gap without."], "caution": "Some of these results are doubtful; see the notes after them.", "structure": {"cell": {"a": 4.864, "c": 8.247}, "sites": [["Ba", "1a", 0, 0, 0], ["Mg", "2d", "1/3", "2/3", 0.3778], ["Bi", "2d", "1/3", "2/3", 0.7357]], "relaxed_in": "r²SCAN+rVV10", "starting_structure": "a measured one from the Crystallography Open Database"}, "values": {"host_band_gap_eV": 1.12, "stable_charges": [3, 2, 1, 0, -1], "further_charges_may_be_stable": true, "transition_levels": [{"charges": "+3/+2", "above_valence_band_eV": 0.17, "below_conduction_band_eV": 0.96}, {"charges": "+2/+1", "above_valence_band_eV": 0.31, "below_conduction_band_eV": 0.81}, {"charges": "+1/0", "above_valence_band_eV": 0.78, "below_conduction_band_eV": 0.34}, {"charges": "0/-1", "above_valence_band_eV": 0.92, "below_conduction_band_eV": 0.2}]}, "ground_state": {"method": "r²SCAN+rVV10", "program": "our DFT code", "energy_above_hull_meV_per_atom": 0, "magnetic_order": "none"}, "notes_on_the_results": {"notes": ["VASP then ran HSE06 on seven of the defect's structures and on the perfect cell, with the atoms held. Those are the states that were stable in r²SCAN or might become so, and the hybrid hasn't tested any other charge. The valence-band top is the perfect cell's highest level, moved by r²SCAN's step from its k-point to the true top, and the gap of 1.1 eV is HSE06's by our DFT code. These values leave out spin–orbit coupling, which narrows the ground state's gap by 0.59 eV.", "As the Fermi level rises through the gap, the defect's charge goes from +3 to +2, then +1, then 0, then −1. (+3/+2) lies 0.17 eV above the valence-band top and 0.96 eV below the conduction-band bottom. (+2/+1) lies 0.31 eV above the valence-band top and 0.81 eV below the conduction-band bottom. (+1/0) lies 0.78 eV above the valence-band top and 0.34 eV below the conduction-band bottom. (0/−1) lies 0.92 eV above the valence-band top and 0.20 eV below the conduction-band bottom.", "Counting from the valence-band top, the study from r²SCAN+rVV10's energies, in the same gap, has (+3/+2) at 0.13 eV; (+2/+1) at 0.36 eV; (+1/0) at 0.74 eV; (0/−1) at 0.97 eV.", "At a charge of −1, it has 6 Mg at 3.01 to 3.08 Å, 2 Bi at 3.32 to 3.41 Å and 2 Ba at 3.91 to 4.02 Å. At a charge of 0, with one unpaired electron and 75% of the atoms' spin on three Bi, it has 6 Mg at 3.07 to 3.12 Å, 6 Bi at 3.38 to 3.73 Å and 2 Ba at 4.00 Å. At a charge of +1, it has 6 Mg at 3.13 Å, 6 Bi at 3.36 to 3.74 Å and 2 Ba at 4.07 Å. At a charge of +2, with one unpaired electron and 46% of the atoms' spin on one Bi, it has 6 Mg at 3.18 Å, 6 Bi at 3.36 to 3.56 Å and 2 Ba at 4.13 Å. At a charge of +3, it has 6 Mg at 3.24 Å, 6 Bi at 3.36 Å and 2 Ba at 4.16 Å.", "That near the valence-band top, and at so high a charge, (+3/+2) may not lie in the gap at all, given the error of the correction for the cell's size. The search stops at a charge of +3, though the defect has more electrons to lose. So a level may be missing where the Fermi level is low. Not every starting structure settled in the search for a distortion that traps an electron at a charge of +1, so a lower state at a charge of 0 may have been missed.", "The charges +2 and 0 are stable by 0.07 eV at most, which is within this method's error, so they may not all be stable."]}, "run_times": {"this_property": ["Our DFT code, r²SCAN single point, 2 runs (5 atoms): 4 s (75 k-points) and 6 s (288 k-points) on 4 vCPUs (AMD EPYC).", "Our DFT code, r²SCAN single point with band energies, 4 runs (5 atoms): from 5 s (75 k-points, bands at 12 k-points) to 8 s (75 k-points, bands at 68 k-points) on 4 vCPUs (AMD EPYC), summing to 26 s.", "Our DFT code, HSE06 single point with band energies (5 atoms, 144 k-points, bands at 2 k-points): 38 s on 16 vCPUs (AMD EPYC).", "Our DFT code, r²SCAN DFPT Γ-point phonons, permittivity and Born charges with their ground state (5 atoms, 196 k-points, 847-point k-mesh for the density and further k-points of its own for the field's response): 57 s on 16 vCPUs (AMD EPYC).", "pydefect, finite-size charge corrections, 38 runs: 2 to 3 s each on 4 vCPUs, summing to 77 s.", "Its runs, timed or not, include those on the perfect crystal, and the semilocal search for the defect's structures."]}}